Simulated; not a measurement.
{"formula": "MnWO4", "space_group": "P2/c", "property": "the phonon spectrum, its stability, and the vibrational entropy and zero-point energy", "method": {"name": "harmonic phonons, starting from the crystal as relaxed in r²SCAN+U (U = 1.7 eV on Mn and 3 eV on W)", "program": "dft", "settings": {"functional": "PBEsol"}, "run_in": "PBEsol", "as_run": ["The crystal was first relaxed again in that method, from 11.60 to 11.09 Å³ per atom. Its largest moment there is 3.83 μB, where r²SCAN+U gave 4.18.", "The LO–TO splitting is from Born charges and ε∞ found by perturbation theory with PBEsol."], "by_quantity": ["standard entropy: PBEsol, harmonic, at 298 K, on the crystal relaxed again in that", "heat capacity: PBEsol, harmonic, at constant volume, at 298 K, on the crystal relaxed again in that", "highest phonon at Γ without LO–TO splitting: PBEsol, harmonic, on the crystal relaxed again in that"], "in_general": "Force constants come from frozen waves, after relaxing the crystal again if the functional is another, and the LO–TO splitting from Born charges. Anharmonicity is left out, so a structure that heat keeps stable can have imaginary modes. Soft modes depend strongly on the cell, and therefore on the functional. Nine in ten simple crystals' entropies lie within 6% of measured ones (76 tests; CRC Handbook; Robie and Hemingway, 1995). The DFT code gives the forces and Born charges. Our own scripts find the force constants and frequencies at the calculated wavevectors. phonopy interpolates between them, and the scripts sum over its modes."}, "notes": ["Dispersion: every mode's frequency in cm⁻¹ along three lines from Γ, in the reciprocal axes of the conventional cell, up to the wave that doubles the primitive cell. A point with * is interpolated. At ζ = 0 the modes have the field of a long wave along that line. On a superlattice under 10 Å across, a low mode with * can be off by half or more, as one was in HfVGe."], "values": {"has_no_imaginary_phonon_by_PBEsol": true, "lowest_optical_phonon_at_Γ_(negative_if_imaginary)_by_PBEsol_in_cm⁻¹": 97, "highest_phonon_at_Γ_without_the_LO_shift_by_PBEsol_in_cm⁻¹": 779, "lowest_phonon_among_the_waves_that_double_the_cell_(negative_if_imaginary)_by_PBEsol_in_cm⁻¹": 56, "most_imaginary_phonon_(negative_or_0_if_there_is_none)_by_PBEsol_in_cm⁻¹": 0, "top_of_the_phonon_spectrum_by_PBEsol_in_cm⁻¹": 796, "mean_phonon_frequency_by_PBEsol_in_cm⁻¹": 361, "ratio_of_the_lowest_phonon_gap's_upper_edge_to_its_lower_(1_if_there_is_no_gap)_by_PBEsol": 1.01, "zero-point_energy_by_PBEsol_in_meV_per_atom": 67.1, "vibrational_entropy_at_298_K_by_PBEsol_in_J/(K·mol_of_atoms)": 19.5, "harmonic_heat_capacity_at_298_K_by_PBEsol_in_J/(K·mol_of_atoms)": 19.0}, "structure": {"cell": {"a": 4.824, "b": 5.771, "c": 5, "beta": 91.1}, "sites": [["Mn", "2e", 0, 0.1816, 0.25], ["W", "2f", 0.5, 0.6799, 0.25], ["O", "4g", 0.2483, 0.1263, 0.6048], ["O", "4g", 0.2898, 0.3969, 0.0578]], "relaxed_in": "r²SCAN+U (U = 1.7 eV on Mn and 3 eV on W)", "starting_structure": "a measured one from the Crystallography Open Database"}, "notes_on_the_results": {"notes": ["Harmonic phonons with PBEsol, by frozen waves at 8 distinct wavevectors, interpolated by phonopy from a superlattice that is at least 9 Å across. The crystal was first relaxed again in that method, from 11.60 to 11.09 Å³ per atom. Its largest moment there is 3.83 μB, where r²SCAN+U gave 4.18. The LO–TO splitting is from Born charges and ε∞ found by perturbation theory with PBEsol.", "Structure in PBEsol: {\"group\": \"P2/c\", \"cell\": {\"a\": 4.706, \"b\": 5.696, \"c\": 4.964, \"beta\": 91.08}, \"sites\": [[\"Mn\", \"2e\", 0, 0.1745, 0.25], [\"W\", \"2f\", 0.5, 0.6773, 0.25], [\"O\", \"4g\", 0.2411, 0.1242, 0.5991], [\"O\", \"4g\", 0.2831, 0.3929, 0.0636]]} Neighbours: Mn has 6 O (2 at 2.06, 2 at 2.07 and 2 at 2.19 Å) [MnO₆ octahedron, angles 78 to 106°]. W has 6 O (2 at 1.81, 2 at 1.92 and 2 at 2.12 Å) [WO₆ octahedron, uneven bonds, angles 75 to 103°]. O1 has 1 W at 1.81 Å and 2 Mn at 2.07 and 2.19 Å. O2 has 2 W at 1.92 and 2.12 Å and 1 Mn at 2.06 Å. The shortest Mn–Mn distance is 3.18 Å, W–W 3.20 Å and Mn–W 3.49 Å.", "Stability: no mode is imaginary at the wavevectors that were calculated, and the interpolation finds none between them, though it can miss a weak instability to a uniform strain.", "At Γ the optical modes are at 97, 126, 159, 164, 178, 182, 184, 198, 218, 239, 266, 270, 281, 291, 302, 307, 328, 332, 364, 387, 415, 441, 456, 486, 520, 522, 620, 626, 653, 708, 732, 778 and 779 cm⁻¹. That is without the field of a longitudinal wave, with which the highest is 784 cm⁻¹. The whole spectrum's top is 796 cm⁻¹.", "On the zone's boundary, where a wave doubles the cell, the lowest mode at each point is 56 cm⁻¹ at q = (0, 1/2, 0), 76 cm⁻¹ at q = (1/2, 1/2, 0), 76 cm⁻¹ at q = (1/2, 0, 0), 86 cm⁻¹ at q = (0, 0, 1/2), 90 cm⁻¹ at q = (1/2, 0, 1/2), 91 cm⁻¹ at q = (0, 1/2, 1/2) and 93 cm⁻¹ at q = (1/2, 1/2, 1/2). The softest has 72% of its kinetic energy on W and 19% on Mn, and moves the atoms mostly along a. Here q is in the reciprocal axes of the conventional cell.", "Branches, with each element's share of their kinetic energy: 32 from 0 to 695 cm⁻¹ (63% O, 19% Mn, 18% W); 4 from 703 to 796 cm⁻¹ (95% O). The gap between them is 8 cm⁻¹ wide, and the frequency of its upper edge is 1.01 times that of its lower edge.", "The mean frequency is 361 cm⁻¹. By element it is 195 for Mn, 186 for W and 446 for O. At 298 K the root-mean-square displacement along one axis, averaged over all directions, is 0.078 Å for Mn, 0.062 Å for W and 0.081 Å for O. On a superlattice under 10 Å across they may be off by 5% or more, since it has few of the long waves on which they rest.", "The zero-point energy is 67.1 meV per atom, and the vibrational free energy, with it, is 40 meV per atom at 298 K, −47 at 600 K and −216 at 1000 K. At 298 K the entropy is 19.5 and the heat capacity at constant volume 19.0 J/(K·mol of atoms), which is 76% of 3R. These leave out anharmonicity, thermal expansion and the spins' part.", "Along (ζ, 0, 0), ζ = 0: 0 (×3), 97, 126, 160, 167, 178, 182, 184, 217, 218, 248, 270 (×2), 281, 302, 304, 307, 328, 332, 364, 387, 415, 453, 456, 486, 522, 537, 620, 626, 653, 732, 768, 778, 779; ζ = 1/4*: 41, 52, 85, 100, 129, 158, 172, 174, 181, 205, 207, 208, 247, 261, 265, 279, 284, 285, 290, 335, 336, 376, 387, 417, 440, 446, 491, 524, 552, 626, 631, 646, 716, 759, 785, 789; ζ = 1/2: 76, 79, 90, 130, 133, 150, 173, 180, 189, 193, 209, 220, 231, 246, 247, 264, 270, 282, 310, 319, 339, 384, 391, 415, 431, 438, 493, 526, 571, 630, 635, 635, 704, 753, 788, 794.", "Along (0, ζ, 0), ζ = 0: 0 (×3), 97, 126, 160, 164, 178, 184, 196, 198, 218, 239, 266, 270, 281, 291, 302, 314, 332, 352, 364, 387, 421, 441, 486, 501, 520, 522, 620, 653, 681, 708, 732, 778, 784; ζ = 1/4*: 34, 43, 70, 90, 135, 137, 179, 179, 189, 192, 205, 213, 241, 259, 271, 284, 296, 299, 305, 345, 358, 367, 381, 416, 430, 480, 499, 524, 525, 622, 652, 688, 707, 730, 767, 791; ζ = 1/2: 56, 67, 80, 109, 119, 153, 177, 178, 178, 184, 210, 224, 241, 252, 277, 279, 288, 295, 335, 339, 360, 370, 383, 407, 418, 473, 498, 527, 529, 624, 652, 695, 706, 729, 759, 794.", "Along (0, 0, ζ), ζ = 0: 0 (×3), 97, 126, 160, 164, 178, 182, 184, 198, 218, 244, 270, 281, 282, 302, 307, 328, 332, 348, 364, 387, 415, 442, 456, 486, 522, 620, 621, 626, 653, 732, 739, 778, 779; ζ = 1/4*: 52, 52, 93, 116, 126, 137, 154, 174, 187, 190, 218, 221, 246, 257, 258, 267, 290, 316, 326, 333, 355, 359, 389, 414, 440, 451, 494, 519, 613, 616, 640, 655, 729, 735, 781, 782; ζ = 1/2: 86 (×2), 109 (×2), 129 (×2), 178 (×2), 194 (×2), 225 (×2), 228 (×2), 250 (×2), 304 (×2), 332 (×2), 350 (×2), 405 (×2), 443 (×2), 509 (×2), 612 (×2), 653 (×2), 730 (×2), 784 (×2)."]}, "run_times": {"this_calculation": ["PBEsol single point (24 atoms, 36 k-points, spin-polarised): 17 s on 4 vCPUs (Intel Xeon).", "PBEsol single point, 86 runs (spin-polarised): from 25 s (24 atoms, 96 k-points) to 6.4 min (48 atoms, 48 k-points) on 16 vCPUs, summing to 3.3 h.", "PBEsol relaxation (24 atoms, 36 k-points, spin-polarised, 8 steps): 30 s on 16 vCPUs (Intel Xeon).", "PBEsol single point with band energies, 3 runs (24 atoms, 144 k-points, spin-polarised): from 32 s (bands at 95 k-points) to 39 s (bands at 36 k-points) on 16 vCPUs, summing to 1.7 min.", "PBEsol DFPT permittivity and Born charges with their ground state (24 atoms, 90 k-points, 480-point k-mesh for the field's response in a reduced basis, spin-polarised): 17 min on 16 vCPUs (Intel Xeon).", "phonopy, phonon spectrum and thermal properties from given force constants (12 atoms): 4 s on 4 vCPUs (AMD EPYC).", "phonopy, phonon dispersion from given force constants (12 atoms): 1 s on 4 vCPUs (AMD EPYC).", "Together these used 59 vCPU-hours."]}}